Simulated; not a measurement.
{"formula": "K2CuFe(CN)6", "space_group": "C2/m", "property": "band gap and magnetic moments under pressure", "method": {"name": "r²SCAN, from cells of slightly less and more volume with the shape and atoms relaxed, at 0 K", "program": "dft", "known_error": "In our tests of r²SCAN on nine mostly stiff crystals without moments, the gap's dE/d ln V was on average 1.0 eV from the measured one and its dE/dP 7 meV per GPa, though a soft crystal's error per GPa can be many times that, and those tests say nothing of a magnet's slopes."}, "notes": ["The remaining notes are on the crystal's structure and ground state.", "r²SCAN can choose the wrong magnetic order, or give one to a crystal that really has none."], "caution": "Some of these results are doubtful; see the notes after them.", "structure": {"cell": {"a": 12.306, "b": 6.906, "c": 6.903, "beta": 121.57}, "sites": [["K", "4i", 0.2526, 0, 0.7827], ["Cu", "2a", 0, 0, 0], ["Fe", "2d", 0, 0.5, 0.5], ["C", "4i", 0.3248, 0, 0.4026], ["C", "8j", 0.0308, 0.3123, 0.7181], ["N", "4i", 0.2168, 0, 0.3436], ["N", "8j", 0.053, 0.2014, 0.8623]], "relaxed_in": "r²SCAN", "starting_structure": "a calculated one from the Materials Project"}, "values": {"gap_slope_with_pressure_meV_per_GPa": null, "gap_slope_with_log_volume_eV": null, "least_direct_gap_slope_with_log_volume_eV": null, "log_moment_slope_with_log_volume": 0.16, "hydrostatic_bulk_modulus_GPa": 29.5}, "ground_state": {"method": "r²SCAN", "program": "dft", "energy_above_hull_meV_per_atom": 158, "band_gap_eV": 1.13, "magnetic_order": "ferromagnetic", "kind_of_order_is_decided_in_this_method": false}, "notes_on_the_results": {"notes": ["With 2% less and more volume (steps of 0.02 in ln V), and the shape and atoms relaxed, in the same magnetic order, the pressure changes by +0.62 and −0.55 GPa, which is a bulk modulus of 29.5 GPa. Each 1% of volume changes a by 0.58%, b by 0.37% and c by 0.00%, and the angles too.", "The r²SCAN gap changes by −35 meV when squeezed and by −1 meV when stretched. Those make no single slope. The squeezed side alone gives a dE/d ln V of 1.76 eV and the stretched side −0.05, and neither counts as a result.", "The least direct gap changes by −19 meV when squeezed and by +11 meV when stretched. Those make no single slope. The squeezed side alone gives a dE/d ln V of 0.97 eV and the stretched side 0.53, and neither counts as a result.", "The integral of the spin density's size, which is 0.07 μB per atom, changes by −0.30% when squeezed and by +0.35% when stretched, so d ln m/d ln V is 0.16. The net moment doesn't change.", "Its elastic constants didn't settle whether the structure is mechanically stable, and these results are for it with its symmetry kept.", "The remaining notes are on the crystal's structure and ground state.", "The crystal's relaxation moved far from the starting structure.", "The crystal's relaxation began in space group P-1 with 16 atoms in the primitive cell, and ended within 0.03 Å of the higher symmetry of space group C2/m.", "The magnetic order is undecided, since the lowest states are too close to rank with confidence.", "The gap depends on the order: in r²SCAN and on the same k-points, another state, with opposed spins and no net moment, has a gap that is 0.07 eV wider.", "Without a U, the gap in r²SCAN of a compound with moments on an open d shell can be several times too narrow."]}, "run_times": {"this_property": ["r²SCAN relaxation in a fixed cell, 11 runs (16 atoms, 180 k-points, spin-polarised): from 33 s (1 step) to 91 s (8 steps) on 16 vCPUs, summing to 10 min.", "r²SCAN single point with band energies, 3 runs (16 atoms, 180 k-points, spin-polarised): from 26 s (bands at 98 k-points) to 36 s (bands at 70 k-points) on 16 vCPUs (AMD EPYC), summing to 89 s.", "Together these used 3.1 vCPU-hours."]}}